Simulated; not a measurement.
{"formula": "Mo2N", "space_group": "I4_1/amd", "property": "the elastic constants, and the bulk, shear and Young's moduli", "method": {"name": "small strains, starting from the crystal as relaxed in SCAN", "program": "VASP 6.6.1", "run_in": "SCAN", "as_run": ["VASP strained the relaxed crystal, in SCAN."], "in_general": "The cell is strained slightly along each independent direction, its atoms are relaxed, and the elastic constants are read from the stresses, in the ground state's own method and magnetic order. The moduli are Hill's means for a dense polycrystal at 0 K. They say how a perfect crystal gives at first, and nothing of when it yields or breaks. Our DFT code, VASP or ABINIT gives the forces and stresses, and our own scripts fit the constants to them. Outside our DFT code they also relax the atoms, and they correct VASP's stress for its cutoff."}, "notes": ["VASP strained the relaxed crystal, in SCAN."], "caution": "Some of these results are doubtful; see the notes after them.", "structure": {"origin_choice": 2, "cell": {"a": 4.251, "c": 7.88}, "sites": [["Mo", "8e", 0, 0.25, 0.14], ["N", "4a", 0, 0.75, 0.125]], "relaxed_in": "SCAN", "starting_structure": "a measured one from the Crystallography Open Database"}, "values": {"bulk_modulus_in_GPa": 328, "shear_modulus_in_GPa": 97, "Young's_modulus_in_GPa": 266}, "notes_on_the_results": {"notes": ["Elastic constants in GPa (atoms relaxed under strains of about 2%, x along a and y in the plane of a and b): C₁₁ = 583, C₁₂ = 166, C₁₃ = 252, C₃₃ = 452, C₄₄ = 47.0, C₆₆ = 166.", "A polycrystal, by Hill's mean: bulk modulus 328 GPa, shear modulus 97.5 GPa, Young's modulus 266 GPa, Poisson's ratio 0.36. The crystal is so anisotropic that the mean is only a rough guide, since Reuss's and Voigt's bounds put the shear modulus between 79.7 and 115 GPa.", "The constants are rough, as the different strains' results disagree by up to 30 GPa."], "on_the_method": {"caveats": ["The constants are rough, as the different strains' results disagree by up to 30 GPa."]}}, "run_times": {"this_calculation": ["The learned potential PET-OMat, finite-difference Hessian to precondition DFT's relaxation, 4 runs (6 atoms): 9 to 15 s each on 4 vCPUs (AMD EPYC), summing to 46 s.", "VASP, SCAN relaxation in a fixed cell for the elastic constants, 4 runs (6 atoms, 16×16×16 k-mesh): from 9.3 min (3 steps) to 46 min (7 steps) on 32 vCPUs (AMD EPYC), summing to 1.9 h.", "Together these used 60 vCPU-hours."]}}